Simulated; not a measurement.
{"formula": "TiAuSi2", "space_group": "Cmcm", "property": "relaxed structure and formation energy", "method": {"name": "r²SCAN", "program": "our DFT code", "known_error": "On alloys and other crystals with few anions or none in our tests, it missed measured formation enthalpies by 0.05 eV per atom and volumes by 1.5% on average. Its competing phases and elements may have used any of our builds. Put on one zero, their energies agreed within 0.13 meV per atom in nine of ten, but about one magnetic run in fifty ended in another state."}, "notes": ["A learned potential took the relaxation's first steps, and DFT finished it. No distortion of lower symmetry was looked for, except any that an order of spins or orbitals brings, so the crystal may be unstable against one.", "The values with spin–orbit coupling rest on a further run, with no atom moved. All the others leave it out. In our tests on six compounds, our DFT code and VASP differed by 0.01 eV per atom on average in the coupling's effect on the formation energy.", "The hull is built from a list of measured and predicted phases of these elements, in the same method. Most of those were relaxed by a learned potential and then loosely by DFT, which in a few left the potential's cell as it was.", "In our tests the cohesive energies of 22 transition metals missed by 0.4 eV per atom on average, and a compound carries its elements' errors in proportion.", "The states at the Fermi level are averaged over about 0.1 eV.", "A label such as Si1 counts that element's sites, in the structure's order.", "The formation energy is relative to ω-Ti (lower in r²SCAN than its usual form), fcc Au and diamond Si.", "The TiSi₂ in the mixture lies 23 meV per atom below its usual form, which is in space group Fddd (COD 1532210).", "Our list of phases has no other structure of this formula, so none was compared."], "structure": {"cell": {"a": 3.574, "b": 18.811, "c": 3.74}, "sites": [["Ti", "4c", 0, 0.0681, 0.25], ["Au", "4c", 0, 0.3329, 0.25], ["Si", "4c", 0, 0.2035, 0.25], ["Si", "4c", 0, 0.4629, 0.25]], "relaxed_in": "r²SCAN", "before_relaxation": {"source": "a calculated one from the Alexandria database", "space_group": "Cmcm", "cell": {"a": 3.569, "b": 18.989, "c": 3.768}, "sites": [["Ti", "4c", 0, 0.0683, 0.25], ["Au", "4c", 0, 0.3336, 0.25], ["Si", "4c", 0, 0.2038, 0.25], ["Si", "4c", 0, 0.4633, 0.25]]}}, "values": {"formation_energy_eV_per_atom": -0.315, "energy_above_hull_meV_per_atom": 98, "cohesive_energy_eV_per_atom": 4.68, "band_gap_eV": 0.0, "states_at_fermi_level_per_eV_per_atom": 0.46, "unenhanced_sommerfeld_coefficient_mJ_per_K2_per_mol_of_atoms": 1.09, "density_g_per_cm3": 7.95, "volume_Å3_per_atom": 15.72, "magnetic_order": "none", "formation_energy_with_spin_orbit_eV_per_atom": -0.333, "band_gap_with_spin_orbit_eV": 0.0, "states_at_fermi_level_with_spin_orbit_per_eV_per_atom": 0.47, "dimensions_of_bonding": 3, "is_polar": false, "nearest_neighbours_Å": {"Si–Si": 2.33, "Au–Si": 2.43, "Ti–Si": 2.55}, "neighbours": {"Ti": "7 Si (1 at 2.55, 4 at 2.65 and 2 at 2.67 Å), 2 Ti at 3.17 Å and 4 Au at 3.19 Å", "Au": "6 Si (1 at 2.43, 1 at 2.44 and 4 at 2.68 Å) and 4 Ti at 3.19 Å", "Si1": "5 Au (1 at 2.43 and 4 at 2.68 Å) and 1 Ti at 2.55 Å", "Si2": "2 Si at 2.33 Å, 1 Au at 2.44 Å and 6 Ti (4 at 2.65 and 2 at 2.67 Å)"}, "shortest_distances_of_other_pairs_Å": {"Au–Au": 3.57}, "lowest_mixture_of_other_formulas": [{"formula": "TiSi2", "space_group": "Cmcm", "share_of_atoms": 0.562, "formation_energy_eV_per_atom": -0.547, "structure_is_from": "the Materials Project"}, {"formula": "Au4Si", "space_group": "I-42m", "share_of_atoms": 0.312, "formation_energy_eV_per_atom": -0.019, "structure_is_from": "OQMD"}, {"formula": "TiSi", "space_group": "Pnma", "share_of_atoms": 0.125, "formation_energy_eV_per_atom": -0.796, "structure_is_from": "the Materials Project"}], "energy_above_that_mixture_meV_per_atom": 98}, "notes_on_the_results": {"notes": ["No lower state came from starting with parallel or opposed spins. The first, coarse run had moments, which died in the relaxation."]}, "run_times": {"relaxation_and_ground_state": ["The learned potential PET-MAD, first guess at the structure, which DFT may not use (8 atoms): 12 s on 4 vCPUs (AMD EPYC).", "Our DFT code, r²SCAN single point, 7 runs (8 atoms): from 5 s (240 k-points, light settings) to 25 s (240 k-points, spin-polarised, light settings) on 4 vCPUs, summing to 1.8 min.", "Our DFT code, r²SCAN single point, 4 runs (16 atoms, 120 k-points, spin-polarised, light settings): 8 to 28 s each on 16 vCPUs, summing to 60 s.", "Our DFT code, r²SCAN relaxation, 2 runs (8 atoms, 384 k-points, spin-polarised, 7 steps): 20 to 30 s each on 16 vCPUs.", "Our DFT code, r²SCAN single point with band energies (8 atoms, 432 k-points, bands at 288 k-points): 8 s on 16 vCPUs (AMD EPYC).", "Our DFT code, r²SCAN single point with density of states (8 atoms, 216 k-points, 1,728-point k-mesh for the density of states): 7 s on 16 vCPUs (AMD EPYC).", "Our DFT code, r²SCAN+SOC single point with density of states (8 atoms, 216 k-points, 1,728-point k-mesh for the density of states): 15 s on 16 vCPUs (AMD EPYC).", "Together these used 45 vCPU-minutes."]}}